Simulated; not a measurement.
{"formula": "LiMgAlF6", "space_group": "P321", "property": "refractive index and optical absorption", "method": {"name": "r²SCAN by independent particles, moved to HSE06's gap, without excitons, local fields, phonons or spin–orbit coupling", "program": "dft", "known_error": "In our tests on 54 crystals with direct gaps over 1.2 eV, it missed the refractive index measured below the gap by 3% on average, while Abbe numbers were about a quarter too high, and absorption near the edge was often only half the measured."}, "notes": ["The onsets rest on HSE06's gap, which is too narrow in such halides, and leave out excitons, which lower a real edge and so take back part of that error. In our tests on five, that gap lay from 1.5 eV under the measured edge of absorption to 0.3 above it.", "The remaining notes are on the crystal's structure and ground state.", "The gap of a halide in r²SCAN is typically 25 to 35% too narrow, by our tests."], "values": {"refractive_index_at_long_wavelengths": 1.38, "electronic_permittivity": 1.91, "refractive_index_at_589_nm": 1.38, "refractive_index_at_589_nm_by_polarisation": {"across c": 1.39, "along c": 1.38}, "birefringence_at_long_wavelengths": 0.006, "birefringence_at_589_nm": 0.006, "abbe_number": 150, "onset_of_direct_absorption_at_1_per_μm_eV": 10.47, "onset_above_band_gap_eV": 0.09, "onset_of_direct_absorption_at_10_per_μm_eV": 10.92, "direct_absorption_at_589_nm_per_μm": 0, "efficiency_of_an_ideal_solar_cell_0.5_μm_thick_by_direct_absorption_percent": 0.0}, "structure": {"cell": {"a": 8.298, "c": 4.508}, "sites": [["Li", "3e", 0.298, 0, 0], ["Mg", "3f", 0.6404, 0, 0.5], ["Al", "1b", 0, 0, 0.5], ["Al", "2d", "1/3", "2/3", 0.0048], ["F", "6g", 0.0959, 0.8862, 0.2801], ["F", "6g", 0.1268, 0.5516, 0.2332], ["F", "6g", 0.2189, 0.7595, 0.7784]], "relaxed_in": "r²SCAN", "starting_structure": "a calculated one from the Materials Project"}, "ground_state": {"method": "r²SCAN", "program": "dft", "energy_above_hull_meV_per_atom": 0, "magnetic_order": "none"}, "notes_on_the_results": {"notes": ["Every transition is moved up by 1.41 eV, which makes the least direct gap 10.38 eV, as in HSE06. That is also its band gap.", "The transition across r²SCAN's least direct gap, at Γ, is allowed: its Kane energy 2|p|²/m is 1.89 eV, as a mean over polarisations (0.70 across c and 4.3 along c). That is summed over the 4 transitions within about 0.03 eV of the lowest. Another strong transition lies only 0.13 eV higher, and isn't counted.", "Some polarisation reaches 1 per μm at 10.43 eV, and at 10.53 eV all of them do, a spread of 0.10 eV. By axis, it is first reached at 10.53 eV across c and 10.43 eV along c."]}, "run_times": {"this_property": ["HSE06 single point with band energies (27 atoms, 36 k-points, bands at 3 k-points): 43 s on 16 vCPUs (AMD EPYC).", "r²SCAN single point with independent-particle optics, 2 runs (27 atoms, 72 k-points): 25 s (1 k-point for the optics, 58 empty bands) and 13 min (82 empty bands) on 4 vCPUs (AMD EPYC).", "Together these used 64 vCPU-minutes."]}}